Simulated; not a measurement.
{"formula": "TlAgCaF6", "space_group": "P4_2nm", "property": "spin–orbit splittings at the band edges", "method": {"name": "r²SCAN with spin–orbit coupling", "program": "dft", "known_error": "In our tests on 11 semiconductors with no atom heavier than tellurium, r²SCAN's split-off energies were typically 5% under the measured ones (in Carrier and Wei, arXiv:cond-mat/0403409), while its gaps are usually too narrow, and its spin splittings have had only one test against measurement (Sakano et al., arXiv:1205.3005)."}, "notes": ["The bands, and so the gap, were made self-consistent with spin–orbit coupling, with no atom moved.", "Coordinates of k are in the reciprocal axes of the conventional cell.", "The remaining notes are on the crystal's structure and ground state.", "r²SCAN puts Cu's and Ag's filled d levels too high, so such a compound's gap is typically 1 to 2 eV too narrow, and can close."], "values": {"r²SCAN_gap_without_the_coupling_eV": 1.24, "r²SCAN_gap_with_the_coupling_eV": 1.19, "valence_top_at": "near k = (0.5, 0.04, 0.5)", "conduction_bottom_at": "Γ", "valence_spin_splitting_meV": 6, "conduction_spin_splitting_meV": 0, "conduction_spin_splitting_coefficient_α_eV_Å": "under 0.05"}, "structure": {"cell": {"a": 5.243, "c": 10.767}, "sites": [["Tl", "2a", 0, 0, 0], ["Ag", "2a", 0, 0, 0.3338], ["Ca", "2a", 0, 0, 0.6662], ["F", "4c", 0.181, 0.181, 0.839], ["F", "4c", 0.1987, 0.1987, 0.1491], ["F", "4c", 0.2081, 0.2081, 0.5129]], "relaxed_in": "r²SCAN", "starting_structure": "a calculated one from the Alexandria database"}, "ground_state": {"method": "r²SCAN", "program": "dft", "energy_above_hull_meV_per_atom": 49, "magnetic_order": "none"}, "notes_on_the_results": {"notes": ["Without the coupling, neither edge is a threefold level that lies clear of the other bands, so no split-off energy is given.", "Spins at the valence edge: the band's two branches lie 6.4 meV apart. The edge lies 0.050 Å⁻¹ from R, where time reversal makes them meet, and 3.7 meV higher than the band there. At R the level is fourfold, or nearly, so no one linear coefficient describes it. In the directions that were tried, a step of 0.004 Å⁻¹ parts the two levels nearest the gap as an α of up to 0.17 eV Å would, which doesn't count.", "Spins at the conduction edge: the band's two branches lie within 1 meV of each other. Near Γ they have no splitting that is linear in k, or one with a coefficient under 0.05 eV Å. The fit gives about 0.005, which is too small to be resolved here."]}, "run_times": {"this_property": ["r²SCAN+SOC single point with band energies (18 atoms, 36 k-points, with a search for the band edges over many further k-points): 1.7 min on 16 vCPUs (Intel Xeon)."]}}